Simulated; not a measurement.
{"formula": "CaLa2BiN", "space_group": "P4/mmm", "property": "optical response and colour of a metal", "method": {"name": "r²SCAN+rVV10", "program": "dft", "known_error": "In our tests on 21 metals, its reflectance near 633 nm missed the measured one by 4 percentage points in the median, but by 19 to 28 in copper, TiN and AuAl₂, and in an earlier test by 38 in VN."}, "notes": ["The spectrum is that of independent particles, without local fields or spin–orbit coupling. The free electrons' damping isn't calculated, but taken as 0.1 eV. The transitions between bands are smeared by 0.1 eV, and their lifetimes, which would smooth peaks and dips, are left out.", "A reflectance is a flat surface's at normal incidence, and the colour is that of its mirror reflection in daylight. They and ε are means over polarisations. The film is free-standing and has that mean ε, and the sunlight is AM1.5G. The sphere is far smaller than the wavelength, and a value for a range is a mean over photon energy. The dip is the lowest clear local minimum from 390 to 750 nm, and its place is only rough.", "r²SCAN+rVV10 misplaces the f levels of La, so the transitions from or to them are unreliable.", "The lowest plasmon is taken as the first energy at which ε₁ rises through zero with an ε₂ under 2, or under 5 if that zero is sharp. The strongest peak of energy loss can lie far higher."], "values": {"unscreened_plasma_energy_of_free_electrons_eV": 4.32, "least_unscreened_plasma_energy_over_polarisations_eV": 4.23, "polarisation_of_plasmon_and_onset": "none, as they are those of the mean ε", "lowest_plasmon_eV": 1.9, "interband_onset_eV": null, "width_of_clear_window_above_plasmon_eV": 0.0, "reflectance_percent": {"450 nm": 30, "550 nm": 17, "633 nm": 16, "650 nm": 22}, "permittivity_at_633_nm": {"ε1": 0.88, "ε2": 2.4}, "dip_in_reflectance": {"wavelength_nm": 600, "reflectance_percent": 12}, "interband_ε2": {"0.5 eV": 31, "0.75 eV": 18, "1 eV": 14, "1.25 eV": 12, "1.5 eV": 6.2, "2 eV": 2.1, "3 eV": 8.4, "5 eV": 8.6}, "colour_CIELAB": {"L*": 49, "a*": 2, "b*": -22, "C*": 22}, "sunlight_absorbed_by_an_opaque_piece_percent": 53, "daylight_through_a_10_nm_film_percent": 74, "width_of_hyperbolic_range_eV": 0.0, "absorption_of_a_small_sphere_in_water_um2_per_um3": {"400 to 700 nm": 13, "700 to 1350 nm": 17}, "mean_interband_ε2_from_800_to_2500_nm": 15}, "structure": {"cell": {"a": 5.078, "c": 4.945}, "sites": [["Ca", "1a", 0, 0, 0], ["La", "2e", 0, 0.5, 0.5], ["Bi", "1c", 0.5, 0.5, 0], ["N", "1b", 0, 0, 0.5]], "relaxed_in": "r²SCAN+rVV10", "starting_structure": "a calculated one from the Alexandria database"}, "ground_state": {"method": "r²SCAN+rVV10", "program": "dft", "energy_above_hull_meV_per_atom": 72, "magnetic_order": "none"}, "notes_on_the_results": {"notes": ["The free electrons' plasma energy is 4.32 eV (4.2 across c and 4.5 along c). With the transitions between bands, the lowest plasmon lies at 1.90 eV, where the mean ε₁ rises through zero and ε₂, with the free electrons' part, is 2.6. With such a loss a zero counts only if its width is under a fifth of its energy, and this one's width is 0.32 eV. By axis, the lowest plasmons are: 1.92 eV across c and none under 8 eV (a zero at 1.86 eV is too damped) along c.", "Up to 8 eV, the mean ε₂ of the transitions between bands has a local peak of 14 at 3.8 eV. It is already over 1 at 0.3 eV, the lowest energy that is looked at, so no onset is given. It is over 1 at the plasmon, so no clear window, in which it would stay under 1, opens there.", "At 633 nm, depending on the polarisation, it reflects 17% across c and 12% along c, a contrast of 5 points.", "Between 0.5 and 5 eV, a small sphere of it in water absorbs with its most prominent peak at 1.77 eV, where its cross-section for each volume is 47 μm² per μm³ and ε is −2.8 + 3.4i for the polarisation that absorbs most. By 5 eV that cross-section has risen further, to 59. The sphere's plasmon needs ε₁ near −3.5 and a small ε₂.", "From 7.40 eV to 8 eV, the highest that is looked at, ε₁ is negative for one polarisation and positive for another, and that is the widest of several such stretches. But to count as hyperbolic it has to be larger in size than ε₂ in both, and no such range is 0.05 eV wide. Within that stretch it comes nearest at 7.80 eV, where ε is −1.2 + 5.0i across c and 0.63 + 2.8i along c."]}, "run_times": {"this_property": ["r²SCAN+rVV10 single point with independent-particle optics (5 atoms, 432 k-points, 95 bands, k·p interpolation between the k-points): 37 s on 4 vCPUs (AMD EPYC)."]}}